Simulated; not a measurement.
{"formula": "Tl3Pa2PuTe6", "space_group": "C2/m", "property": "electric field gradients and quadrupole couplings", "method": {"name": "r²SCAN+rVV10", "program": "dft", "known_error": "In our tests on 74 crystals, none a known magnet or with a U, 83 quadrupole couplings lay typically 10% from the measured ones, but small ones can be far off, and in four salts with nearly degenerate d orbitals Fe's Mössbauer splittings were mostly 1.6 to 3 times too large."}, "notes": ["The gradients are for atoms at rest. Vzz is the tensor's principal value of largest size. A site's number counts its element's sites in the structure's order.", "Spin–orbit coupling is left out, which can move the gradients at and beside Tl, Pa, Pu and Te. In our tests it moved some heavy elements' by next to nothing, and Bi's in Bi₂Se₃ by over half.", "We haven't compared a gradient at Tl1 and Tl2 with measurement, so the known error doesn't cover it.", "The gradients are those of the magnetic state, whose order, uneven filling of the orbitals or slight distortion can give a site a gradient or an asymmetry that the structure's symmetry forbids. Where it makes a site's atoms differ, the largest is given.", "The remaining notes are on the crystal's structure and ground state.", "Few compounds of Pa have been made, so a missing competing phase is likelier than usual.", "A partly filled 5f shell has several states in r²SCAN, and a calculation can end in one that is up to 0.1 eV per atom above the lowest, with another gap and another ranking of the magnetic orders. In our tests, r²SCAN's volumes for metals with moments on uranium, plutonium or americium ran from 6% too small to 15% too large.", "r²SCAN+rVV10 can choose the wrong magnetic order, or give one to a crystal that really has none."], "caution": "The crystal's structure or ground state is in some doubt; see the notes after the results.", "structure": {"cell": {"a": 7.578, "b": 13.142, "c": 8.7, "beta": 106.91}, "sites": [["Tl", "2a", 0, 0, 0], ["Tl", "4g", 0, 0.3357, 0], ["Pa", "4h", 0, 0.1677, 0.5], ["Pu", "2d", 0, 0.5, 0.5], ["Te", "4i", 0.2333, 0, 0.7203], ["Te", "8j", 0.2446, 0.3305, 0.7236]], "relaxed_in": "r²SCAN+rVV10", "starting_structure": "a calculated one from the Alexandria database"}, "values": {"sites": {"Tl1": {"Vzz_1e21_V_per_m2": -3.14, "asymmetry": 0.5}, "Tl2": {"Vzz_1e21_V_per_m2": -2.17, "asymmetry": 0.71}, "Pa": {"Vzz_1e21_V_per_m2": null}, "Pu": {"Vzz_1e21_V_per_m2": null}, "Te1": {"Vzz_1e21_V_per_m2": 4.89, "asymmetry": 0.25, "Vzz_axis": "at 57° to its shortest bond (to Pa)"}, "Te2": {"Vzz_1e21_V_per_m2": 4.96, "asymmetry": 0.31, "Vzz_axis": "at 56° to its shortest bond (to Pa)"}}}, "ground_state": {"method": "r²SCAN+rVV10", "program": "dft", "energy_above_hull_meV_per_atom": 27, "magnetic_order": "antiferromagnetic", "kind_of_order_is_decided_in_this_method": false}, "notes_on_the_results": {"notes": ["In 10²¹ V/m², Vzz comes out as −7.71 (asymmetry 0.10) at Pa and −9.41 (asymmetry 0.15) at Pu. That isn't given as a value, since the f shell may be partly filled, and this calculation can't be relied on for which of its orbitals are filled.", "By Löwdin's projections, Te1's p orbital along the axis of Vzz holds 1.42 electrons, and the two across it 1.46 each on average; Te2's p orbital along the axis of Vzz holds 1.42 electrons, and the two across it 1.46 each on average. These counts move charge from anions to cations, so they compare only between sites with like neighbours, and to about 0.03 electron. In our tests an imbalance of under 0.2 electron followed the gradient poorly.", "The remaining notes are on the crystal's structure and ground state.", "The ground state's moments on protactinium and plutonium are the spins alone, without the orbital moments that spin–orbit coupling brings. The real moments on protactinium and plutonium, and their order, may be quite different, and in many such metals they vanish.", "The magnetic order is undecided, since the lowest states are too close to rank with confidence.", "In r²SCAN+rVV10, a gap as narrow as this crystal's is often half the real one, or less."]}, "run_times": {"this_property": ["r²SCAN+rVV10 single point with electric field gradients, with its SCF unconverged, 2 runs (24 atoms, spin-polarised): 5.2 min (147 k-points) and 14 min (288 k-points) on 16 vCPUs (AMD EPYC).", "r²SCAN+rVV10 single point with electric field gradients, 2 runs (24 atoms, spin-polarised): 2.6 min (147 k-points) and 8.8 min (288 k-points) on 16 vCPUs (AMD EPYC).", "r²SCAN+rVV10 single point, with its SCF unconverged (24 atoms, 147 k-points, spin-polarised): 9.8 min on 16 vCPUs (Intel Xeon).", "r²SCAN+rVV10 single point (24 atoms, 147 k-points, spin-polarised): 26 min on 32 vCPUs (AMD EPYC).", "Together these used 25 vCPU-hours."]}}